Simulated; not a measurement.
{"title": "The residual resistivity of TiSi2 (C54) with Cl on sites of Si, 6.2 for each 100 of all its sites, which is 9% of its Si sites", "composition, at.%": {"Ti": 33.3, "Si": 60.5, "Cl": 6.2}, "the perfect crystal": "TiSi2 (C54), Fddd (70)", "series": ["The residual resistivity of TiSi2 (C54) with Cl on sites of Si", "The residual resistivity of TiSi2 (C54) with defects, about 6 for each 100 of all the crystal's sites", "The residual resistivity of silicides with Cl on sites of Si, about 6 for each 100 of all the crystal's sites"], "method": "The Kubo–Greenwood formula, summed by our own script on the levels and velocities of plane-wave PAW DFT in VASP 6.6.1, in r²SCAN, PBEsol and LDA, all on structures that PBEsol relaxed at 400 eV on 2×2×2 k-points. Each method has one self-consistent run on each cell, on 8 other inequivalent k-points, at 400 eV, with a Gaussian smearing of 0.1 eV and the PBE PAW datasets Si, Cl and Ti_pv. The runs have no spin, and no moments were tried. A periodic cell conducts perfectly by itself, so each one's conductivity, as a mean over directions, was summed with an added scattering rate η of 0.1 to 0.5 eV (a Lorentzian's half width), and fitted to 1/(ρ + aη) + cη. The result is the cells' mean ρ, and the extrapolation is our own. The atoms are at rest, so it leaves out phonons, as well as grain boundaries, surfaces, spin–orbit coupling and localisation beyond the cell.", "structures found by": "Three supercells of different shapes each had 70 Ti and 140 Si sites. In each, 13 random Si atoms were replaced by Cl. Each cell was shaken and relaxed on the learned potential PET-MAD, and PBEsol then relaxed its atoms and its cell. The disorder is frozen in, and wasn't annealed. We didn't calculate whether the crystal would hold so much, or would hold it in this form, so a real film may instead have other defects, clusters or a second phase.", "our tests": "We compared about 680 of our results with about 3 defects for each 100 sites, in PBEsol, with the dilute limit by another method and program, which they needn't match exactly. In hosts with ample carriers, about 530 defects with no spin gave a median of 0.99 times that limit, with four fifths between 0.78 and 1.22 times, and all between 0.3 and 2.5. Another 70 weak scatterers, whose limit is under 5 µΩ·cm, gave 0.8 to 2.3 times, and 34 that were run with spin 0.2 to 1.9. In semimetals and other hosts with few carriers, 46 gave 0.1 to 3.3 times. That leaves out the cases that we call unresolved and ten whose guests lay in another place, and no larger amount was compared. The functionals share these errors, so their spread is no bound on them.", "lab check": "This method narrowly passed its lab check on crystals. r²SCAN (or PBEsol, for three with moments) was off by a factor of 1.32 on average, where our limit for passing is 1.35, against the measured residual resistivities of 21 crystals with 2 to 26% of vacancies or solutes. It gave 0.6 to 1.3 times the measured value, but 3.5 times for one nitride whose perfect crystal is unstable. It put in the right order all ten pairs that differ only in amount, and whose measured values differ by over 20%. None had interstitials or exchanged atoms, and none was of NiAl, TiN, Ru, Mo, Rh or Ir.", "results": {"r²SCAN": {"the residual resistivity, in µΩ·cm": 108, "the same from each cell alone, µΩ·cm": [118, 97.1, 107], "the same from η of 0.2 to 0.6 eV, µΩ·cm": 113, "the same for the perfect crystal, which should give zero, µΩ·cm": 1.1, "states at the Fermi level, per eV and atom": 0.33, "the perfect crystal's states there": 0.36}, "PBEsol": {"the residual resistivity, in µΩ·cm": 102, "the same from each cell alone, µΩ·cm": [112, 92.3, 101], "the same from η of 0.2 to 0.6 eV, µΩ·cm": 108, "the same for the perfect crystal, which should give zero, µΩ·cm": 1.4, "states at the Fermi level, per eV and atom": 0.36, "the perfect crystal's states there": 0.39}, "LDA": {"the residual resistivity, in µΩ·cm": 102, "the same from each cell alone, µΩ·cm": [113, 91.9, 101], "the same from η of 0.2 to 0.6 eV, µΩ·cm": 108, "the same for the perfect crystal, which should give zero, µΩ·cm": 1.4, "states at the Fermi level, per eV and atom": 0.36, "the perfect crystal's states there": 0.4}}, "the methods' range, as % of their mean": 6, "the resistivity over the number of defects for each 100 of all the sites, µΩ·cm": {"r²SCAN": 17, "PBEsol": 16, "LDA": 16}, "each element's rough share of the states at the Fermi level within the atoms' spheres, in r²SCAN, %": {"Ti": 79, "Si": 18, "Cl": 3}, "the relaxed cells, in PBEsol": {"density, g/cm³": 4.16, "the perfect crystal's density, g/cm³": 4.18, "swelling over the perfect crystal with as many sites, % by volume (unsure by 0.5 points or more)": 1.7, "the largest principal strain of any cell against the perfect crystal, at equal volumes, % (unsure by up to 2 points)": 0.7, "rms move of the atoms from their sites, Å": 0.12, "shortest and typical distance from an atom of the first element to the nearest of the second, Å": {"Cl–Cl": [2.71, 3.05], "Cl–Ti": [2.34, 2.49], "Cl–Si": [2.57, 2.69], "Ti–Ti": [3.04, 3.14], "Ti–Si": [2.44, 2.54], "Si–Si": [2.33, 2.48]}}, "the first cell": {"vectors, Å": [[-4.787, -12.305, 4.323], [4.729, 4.1, 12.902], [-11.925, 8.193, 4.341]], "atoms, Å": [["Si", -15.52, -3.48, 10.79], ["Si", -14.35, -2.79, 12.95], ["Si", -2.42, -5.44, 8.61], ["Si", -3.58, -3.55, 6.45], ["Si", -2.42, -2.82, 8.62], ["Si", -2.5, 2.86, 8.61], ["Si", -1.28, 0.8, 6.28], ["Si", -1.27, 3.46, 6.52], ["Si", -4.81, -5.41, 12.94], ["Si", -3.71, -7.4, 10.78], ["Si", -3.6, -4.81, 10.77], ["Si", -2.45, -6.85, 12.95], ["Si", -2.36, -1.36, 12.84], ["Si", -1.22, -3.38, 10.75], ["Si", -1.21, -0.74, 10.74], ["Si", -0.04, -2.77, 12.91], ["Si", -0.04, 2.76, 12.92], ["Si", 1.29, 0.67, 10.97], ["Si", 1.13, 3.41, 10.83], ["Si", 2.39, 1.38, 12.99], ["Si", -2.42, -5.45, 17.22], ["Si", -1.26, -7.47, 15.08], ["Si", -1.23, -4.82, 15.08], ["Si", -4.78, -10.99, 4.29], ["Si", -4.75, -5.44, 4.3], ["Si", 1.13, -3.39, 15.05], ["Si", 1.16, -0.71, 15.07], ["Si", -2.39, -6.88, 4.27], ["Si", -2.23, -1.39, 4.12], ["Si", -1.18, -3.4, 2.17], ["Si", -1.16, -0.67, 2.09], ["Si", -11.91, 5.4, 8.66], ["Si", -4.95, -9.57, 8.83], ["Si", -6.02, 0.67, 6.44], ["Si", -4.76, 1.27, 8.6], ["Si", -9.34, -5.31, 12.81], ["Si", -3.54, 4.95, 6.49], ["Si", -8.2, -4.78, 10.74], ["Si", -2.36, 5.47, 8.66], ["Si", -5.93, -3.35, 10.8], ["Si", -5.88, -0.74, 10.64], ["Si", -4.68, -2.82, 12.96], ["Si", -4.75, 2.79, 12.93], ["Si", -3.56, 0.71, 10.76], ["Si", -3.55, 3.33, 10.76], ["Si", -2.39, 1.34, 12.93], ["Si", -2.42, 6.87, 12.91], ["Si", -1.22, 4.83, 10.78], ["Si", -6.01, -4.81, 15.09], ["Si", -0.04, 5.46, 12.91], ["Si", -3.57, -3.4, 15.08], ["Si", -3.47, -0.69, 14.86], ["Si", -2.34, -2.82, 17.21], ["Si", -7.01, -1.26, 4.28], ["Si", -1.22, 0.74, 15.09], ["Si", -1.2, 3.41, 15.05], ["Si", -4.75, -2.83, 4.3], ["Si", -4.66, 2.79, 4.12], ["Si", -3.6, 0.72, 2.13], ["Si", -8.34, -8.88, 6.41], ["Si", -2.43, 1.35, 4.23], ["Si", -7.15, -5.42, 8.57], ["Si", -6.09, -7.39, 6.49], ["Si", -5.95, -4.83, 6.43], ["Si", -4.83, -6.86, 8.64], ["Si", -4.81, -1.36, 8.66], ["Si", -8.55, 4.83, 6.31], ["Si", -8.45, 7.4, 6.54], ["Si", -11.94, -1.41, 12.97], ["Si", -9.6, -2.79, 13.13], ["Si", -9.61, 2.78, 12.97], ["Si", -8.4, 3.42, 10.86], ["Si", -7.1, 1.55, 13.01], ["Si", -7.36, 6.83, 13.11], ["Si", -5.78, 4.55, 10.97], ["Si", -4.77, 5.43, 13.02], ["Si", -9.66, -1.38, 17.36], ["Si", -8.36, -3.3, 15.15], ["Si", -8.51, -0.67, 15.36], ["Si", -7.3, -2.84, 17.3], ["Si", -7.29, 2.83, 17.21], ["Si", -6.1, 0.75, 14.99], ["Si", -6.02, 3.37, 15.05], ["Si", -9.54, 2.76, 4.34], ["Si", -3.6, 4.8, 15.1], ["Si", -3.62, 7.47, 15.08], ["Si", -7.16, 1.33, 4.29], ["Si", -12.03, -5.49, 8.71], ["Si", -10.76, -7.48, 6.53], ["Si", -10.87, -4.81, 6.71], ["Si", -9.57, -6.84, 8.67], ["Si", -9.42, -1.34, 8.44], ["Si", -8.2, -3.38, 6.67], ["Si", -8.29, -0.7, 6.4], ["Si", -7.09, -2.73, 8.68], ["Si", -7.42, 2.5, 8.86], ["Si", -13.16, 0.85, 10.8], ["Si", -1.21, -4.82, 6.46], ["Si", -11.96, 1.26, 12.96], ["Si", -0.05, -1.47, 8.6], ["Si", -10.77, 4.78, 10.79], ["Si", -10.8, 7.44, 10.82], ["Si", -9.61, 5.4, 12.93], ["Si", 2.33, 2.86, 8.8], ["Si", -8.47, 8.84, 10.81], ["Si", -7.24, 9.47, 12.99], ["Si", -0.07, -5.42, 12.91], ["Si", -10.76, 0.81, 15.16], ["Si", -10.81, 3.4, 15.11], ["Si", -9.6, 1.37, 17.25], ["Si", -9.6, 6.85, 17.27], ["Si", -8.41, 4.81, 15.1], ["Si", -8.42, 7.48, 15.16], ["Si", -7.21, 5.45, 17.22], ["Si", -7.18, 10.96, 17.26], ["Si", -6.02, 8.9, 15.08], ["Si", -10.81, -0.71, 19.43], ["Si", -9.61, 5.47, 4.27], ["Si", -14.23, -1.34, 8.51], ["Si", -8.48, 0.66, 19.3], ["Si", -13.12, -0.7, 6.45], ["Si", -12.02, -2.8, 8.37], ["Si", -11.94, 2.75, 8.66], ["Si", -10.74, 0.67, 6.4], ["Si", -10.75, 3.34, 6.51], ["Si", -9.62, 1.27, 8.46], ["Si", -9.64, 6.92, 8.71], ["Cl", -3.69, -8.9, 6.49], ["Cl", -3.54, -0.86, 6.38], ["Cl", -0.03, 1.29, 8.63], ["Cl", -5.99, 3.33, 6.51], ["Cl", -7.09, -1.33, 13.02], ["Cl", -4.83, -1.38, 17.22], ["Cl", -7.07, 5.38, 8.63], ["Cl", -10.78, -3.55, 10.75], ["Cl", -10.95, -0.85, 10.61], ["Cl", -8.61, 0.47, 11.06], ["Cl", -5.99, 7.29, 10.81], ["Cl", -4.76, 1.37, 17.22], ["Cl", -13.18, -0.75, 15.15], ["Ti", -1.26, -6.2, 10.76], ["Ti", -2.44, -8.23, 8.62], ["Ti", -1.21, 2.04, 10.71], ["Ti", -2.39, 0.02, 8.54], ["Ti", -3.63, -6.15, 15.09], ["Ti", -0.03, 4.08, 8.64], ["Ti", -1.23, -2.03, 15.06], ["Ti", -2.41, -4.09, 12.92], ["Ti", -3.59, -2.05, 2.16], ["Ti", -0.05, 0.0, 12.94], ["Ti", -5.92, -10.2, 6.47], ["Ti", 2.35, 4.12, 12.91], ["Ti", -3.61, -6.24, 6.46], ["Ti", -4.76, -8.21, 4.37], ["Ti", -1.26, -2.02, 6.44], ["Ti", -2.38, -4.09, 4.3], ["Ti", 1.17, 2.07, 6.55], ["Ti", -0.01, 0.02, 4.28], ["Ti", -3.67, 6.17, 10.78], ["Ti", -4.82, 4.14, 8.6], ["Ti", -6.01, -2.0, 15.13], ["Ti", -7.16, -3.95, 12.96], ["Ti", -3.63, 2.03, 15.12], ["Ti", -4.87, 0.0, 12.89], ["Ti", -1.24, 6.16, 15.04], ["Ti", -2.42, 4.11, 12.92], ["Ti", -8.4, -6.11, 6.43], ["Ti", -4.83, -4.0, 17.22], ["Ti", -5.91, -2.05, 6.44], ["Ti", -7.23, -4.1, 4.31], ["Ti", -3.64, 2.16, 6.44], ["Ti", -4.73, 0.0, 4.35], ["Ti", -5.99, -6.13, 10.78], ["Ti", -7.2, -8.19, 8.64], ["Ti", -3.61, -2.06, 10.76], ["Ti", -4.78, -4.08, 8.61], ["Ti", -10.85, -1.97, 15.22], ["Ti", -11.94, -4.11, 13.05], ["Ti", -8.41, 2.02, 15.09], ["Ti", -9.64, -0.06, 13.13], ["Ti", -6.01, 6.15, 15.11], ["Ti", -7.2, 4.13, 12.95], ["Ti", -8.4, -2.05, 19.43], ["Ti", -4.85, 8.17, 12.89], ["Ti", -10.69, -2.08, 6.35], ["Ti", -7.09, 0.0, 17.28], ["Ti", -8.28, 2.12, 6.46], ["Ti", -4.81, 4.01, 17.19], ["Ti", -5.98, 6.28, 6.51], ["Ti", -7.12, 4.08, 4.36], ["Ti", -8.36, -2.03, 10.77], ["Ti", -9.56, -4.02, 8.72], ["Ti", -5.93, 1.98, 10.78], ["Ti", -7.15, -0.03, 8.57], ["Ti", 1.14, -2.04, 10.76], ["Ti", -11.96, 4.07, 12.94], ["Ti", -8.38, 10.23, 15.16], ["Ti", -9.65, 8.25, 12.98], ["Ti", -10.79, 2.04, 19.38], ["Ti", -12.01, -0.02, 17.25], ["Ti", -13.11, 2.04, 6.49], ["Ti", -9.6, 4.1, 17.24], ["Ti", -10.74, 6.13, 6.5], ["Ti", -7.19, 8.19, 17.26], ["Ti", -13.03, -2.12, 10.74], ["Ti", -14.31, -4.07, 8.66], ["Ti", -10.73, 1.95, 10.8], ["Ti", -11.92, -0.05, 8.6], ["Ti", -8.32, 6.13, 10.77], ["Ti", -9.52, 4.1, 8.66]]}, "run_times": ["relaxations with the learned potential PET-MAD, and not DFT, 4 runs (210 atoms): 32 to 72 s each on 4 vCPUs (AMD EPYC, Intel Xeon).", "PBEsol relaxation, in VASP, 4 runs (210 atoms): 601 to 5,449 s each on 32 vCPUs (AMD EPYC, Intel Xeon).", "r²SCAN single point with optical matrix elements, in VASP, 6 runs (210 atoms): 2,737 to 3,980 s each on 32 vCPUs (AMD EPYC, Intel Xeon).", "PBEsol single point with optical matrix elements, in VASP, 6 runs (210 atoms): 1,251 to 3,351 s each on 32 vCPUs (AMD EPYC).", "LDA single point with optical matrix elements, in VASP, 6 runs (210 atoms): 875 to 2,445 s each on 32 vCPUs (AMD EPYC, Intel Xeon)."]}